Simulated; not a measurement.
{"formula": "SiOF2", "space_group": "Pnna", "property": "infrared spectrum", "method": {"name": "r²SCAN+rVV10, from the harmonic vibrations at Γ and the Born charges, with the response to a field in r²SCAN", "program": "dft", "known_error": "In our tests of r²SCAN on 200 measured infrared and Raman lines of 41 crystals, half of the frequencies were within 1.6% and nine in ten within 7%, soft ones worst, but no intensity was compared with a measurement."}, "notes": ["By symmetry, the optical modes are 5Ag + 6B1g + 7B2g + 6B3g, seen in Raman spectra alone; 5B1u + 6B2u + 5B3u, seen in infrared spectra alone; and 5Au, seen in neither.", "Only a few kinds of bond are examined in naming a mode's motion, so it may also stretch others.", "The lines are at their harmonic, transverse frequencies, and a negative one is imaginary. Stability away from Γ wasn't calculated. Intensities are areas, averaged over directions and for a mole of the formula as it's written. A relative one has the largest as 100, and is null where symmetry forbids the line. Brackets give the direction of the field that is absorbed. Only the main shares of the kinetic energy are given.", "The remaining notes are on the crystal's structure and ground state.", "The gap of a halide in r²SCAN+rVV10 is typically 25 to 35% too narrow, by our tests."], "caution": "Some of these results are doubtful; see the notes after them.", "values": {"infrared_active_lines": 16, "strongest_line_cm-1": 1058, "its_intensity_km_per_mol": 534, "total_intensity_km_per_mol": 1522, "highest_polar_longitudinal_frequency_cm-1": 1178, "lines": [{"frequency_cm-1": -19, "symmetry": "B2g", "relative_intensity": null, "raman_active": true, "kinetic_energy": "F 60%, Si 26%"}, {"frequency_cm-1": -5, "symmetry": "B3g", "relative_intensity": null, "raman_active": true, "kinetic_energy": "F 47%, Si 34%, O 19%"}, {"frequency_cm-1": -5, "symmetry": "B2u (∥ b)", "relative_intensity": 0, "raman_active": false, "kinetic_energy": "F 88%"}, {"frequency_cm-1": 47, "symmetry": "B3u (∥ a)", "relative_intensity": 0, "raman_active": false, "kinetic_energy": "F 85%"}, {"frequency_cm-1": 49, "symmetry": "B2g", "relative_intensity": null, "raman_active": true, "kinetic_energy": "F 49%, O 29%, Si 22%"}, {"frequency_cm-1": 61, "symmetry": "B1g", "relative_intensity": null, "raman_active": true, "kinetic_energy": "F 43%, Si 36%, O 21%"}, {"frequency_cm-1": 84, "symmetry": "B2u (∥ b)", "relative_intensity": 0, "raman_active": false, "kinetic_energy": "O 57%, F 40%"}, {"frequency_cm-1": 111, "symmetry": "B3g", "relative_intensity": null, "raman_active": true, "kinetic_energy": "F 83%"}, {"frequency_cm-1": 116, "symmetry": "B2g", "relative_intensity": null, "raman_active": true, "kinetic_energy": "F 63%, O 37%"}, {"frequency_cm-1": 167, "symmetry": "Au", "relative_intensity": null, "raman_active": false, "kinetic_energy": "F 83%"}, {"frequency_cm-1": 188, "symmetry": "Ag", "relative_intensity": null, "raman_active": true, "kinetic_energy": "F 86%"}, {"frequency_cm-1": 211, "symmetry": "B1u (∥ c)", "relative_intensity": 0, "raman_active": false, "kinetic_energy": "F 97%"}, {"frequency_cm-1": 213, "symmetry": "B1g", "relative_intensity": null, "raman_active": true, "kinetic_energy": "F 95%"}, {"frequency_cm-1": 233, "symmetry": "Au", "relative_intensity": null, "raman_active": false, "kinetic_energy": "F 95%"}, {"frequency_cm-1": 233, "symmetry": "B3g", "relative_intensity": null, "raman_active": true, "kinetic_energy": "F 90%"}, {"frequency_cm-1": 236, "symmetry": "B3u (∥ a)", "relative_intensity": 2, "raman_active": false, "kinetic_energy": "F 89%"}, {"frequency_cm-1": 236, "symmetry": "Ag", "relative_intensity": null, "raman_active": true, "kinetic_energy": "F 90%"}, {"frequency_cm-1": 298, "symmetry": "B1u (∥ c)", "relative_intensity": 5, "raman_active": false, "kinetic_energy": "F 73%, O 16%"}, {"frequency_cm-1": 306, "symmetry": "B2u (∥ b)", "relative_intensity": 1, "raman_active": false, "kinetic_energy": "F 47%, Si 39%"}, {"frequency_cm-1": 311, "symmetry": "B2g", "relative_intensity": null, "raman_active": true, "kinetic_energy": "F 49%, Si 39%"}, {"frequency_cm-1": 317, "symmetry": "B1g", "relative_intensity": null, "raman_active": true, "kinetic_energy": "F 76%, O 18%"}, {"frequency_cm-1": 397, "symmetry": "B2g", "relative_intensity": null, "raman_active": true, "kinetic_energy": "Si 38%, O 34%, F 28%"}, {"frequency_cm-1": 397, "symmetry": "B2u (∥ b)", "relative_intensity": 27, "raman_active": false, "kinetic_energy": "Si 39%, O 34%, F 27%"}, {"frequency_cm-1": 405, "symmetry": "Ag", "relative_intensity": null, "raman_active": true, "kinetic_energy": "F 45%, O 34%, Si 22%"}, {"frequency_cm-1": 407, "symmetry": "Au", "relative_intensity": null, "raman_active": false, "kinetic_energy": "F 42%, O 36%, Si 22%"}, {"frequency_cm-1": 453, "symmetry": "B1u (∥ c)", "relative_intensity": 11, "raman_active": false, "kinetic_energy": "O 75%"}, {"frequency_cm-1": 455, "symmetry": "B3u (∥ a)", "relative_intensity": 2, "raman_active": false, "kinetic_energy": "O 41%, F 31%, Si 28%"}, {"frequency_cm-1": 457, "symmetry": "B3g", "relative_intensity": null, "raman_active": true, "kinetic_energy": "O 40%, F 32%, Si 28%"}, {"frequency_cm-1": 476, "symmetry": "B1g", "relative_intensity": null, "raman_active": true, "kinetic_energy": "O 70%, F 19%"}, {"frequency_cm-1": 593, "symmetry": "Ag", "relative_intensity": null, "raman_active": true, "kinetic_energy": "O 53%, F 31%, Si 16%"}, {"frequency_cm-1": 593, "symmetry": "Au", "relative_intensity": null, "raman_active": false, "kinetic_energy": "O 52%, F 32%, Si 16%"}, {"frequency_cm-1": 839, "symmetry": "B3u (∥ a)", "relative_intensity": 24, "raman_active": false, "kinetic_energy": "Si 73%, O 26%", "motion": "stretches Si–O"}, {"frequency_cm-1": 840, "symmetry": "B3g", "relative_intensity": null, "raman_active": true, "kinetic_energy": "Si 73%, O 26%", "motion": "stretches Si–O"}, {"frequency_cm-1": 861, "symmetry": "B1u (∥ c)", "relative_intensity": 18, "raman_active": false, "kinetic_energy": "F 70%, Si 18%", "motion": "stretches Si–F"}, {"frequency_cm-1": 881, "symmetry": "B1g", "relative_intensity": null, "raman_active": true, "kinetic_energy": "F 64%, O 21%, Si 15%", "motion": "stretches Si–F"}, {"frequency_cm-1": 968, "symmetry": "Au", "relative_intensity": null, "raman_active": false, "kinetic_energy": "Si 51%, F 47%", "motion": "stretches Si–F"}, {"frequency_cm-1": 968, "symmetry": "Ag", "relative_intensity": null, "raman_active": true, "kinetic_energy": "Si 51%, F 47%", "motion": "stretches Si–F"}, {"frequency_cm-1": 977, "symmetry": "B2u (∥ b)", "relative_intensity": 7, "raman_active": false, "kinetic_energy": "F 51%, Si 48%", "motion": "stretches Si–F"}, {"frequency_cm-1": 982, "symmetry": "B2g", "relative_intensity": null, "raman_active": true, "kinetic_energy": "F 51%, Si 48%", "motion": "stretches Si–F"}, {"frequency_cm-1": 996, "symmetry": "B3u (∥ a)", "relative_intensity": 36, "raman_active": false, "kinetic_energy": "Si 52%, F 48%", "motion": "stretches Si–F"}, {"frequency_cm-1": 1001, "symmetry": "B3g", "relative_intensity": null, "raman_active": true, "kinetic_energy": "Si 52%, F 48%", "motion": "stretches Si–F"}, {"frequency_cm-1": 1057, "symmetry": "B2g", "relative_intensity": null, "raman_active": true, "kinetic_energy": "O 74%, Si 26%", "motion": "stretches Si–O"}, {"frequency_cm-1": 1058, "symmetry": "B2u (∥ b)", "relative_intensity": 100, "raman_active": false, "kinetic_energy": "O 74%, Si 26%", "motion": "stretches Si–O"}, {"frequency_cm-1": 1117, "symmetry": "B1u (∥ c)", "relative_intensity": 53, "raman_active": false, "kinetic_energy": "O 76%, Si 22%", "motion": "stretches Si–O"}, {"frequency_cm-1": 1178, "symmetry": "B1g", "relative_intensity": null, "raman_active": true, "kinetic_energy": "O 66%, Si 31%", "motion": "stretches Si–O"}]}, "structure": {"cell": {"a": 4.6, "b": 4.613, "c": 12.118}, "sites": [["Si", "4c", 0.25, 0, 0.1745], ["O", "4d", 0.1063, 0.25, 0.25], ["F", "8e", 0.0107, 0.6431, 0.3994]], "relaxed_in": "r²SCAN+rVV10", "starting_structure": "a calculated one from the Alexandria database"}, "ground_state": {"method": "r²SCAN+rVV10", "program": "dft", "energy_above_hull_meV_per_atom": 63, "magnetic_order": "none"}, "notes_on_the_results": {"notes": ["The Born charges, as means over directions and each element's atoms, are 2.89 for Si, −1.40 for O and −0.75 for F. A line's dipole needn't follow from the mean Born charges, since their principal values run from −2.36 to −0.90 for O and from −1.06 to −0.54 for F.", "The lowest vibration at Γ, at 19i cm⁻¹, is too near zero to tell whether the crystal would distort.", "The remaining notes are on the crystal's structure and ground state.", "The crystal lies 63 meV per atom above another structure of this formula, one from our own calculations in space group P2_12_12_1."]}, "run_times": {"this_property": ["r²SCAN+rVV10 finite-difference Γ-point phonons with their ground state (16 atoms, 32 k-points): 26 s on 16 vCPUs (AMD EPYC).", "r²SCAN DFPT permittivity and Born charges with their ground state (16 atoms, 32 k-points, further k-points of its own for the field's response): 17 s on 16 vCPUs (AMD EPYC).", "Together these used 11 vCPU-minutes."]}}